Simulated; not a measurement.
{"formula": "Sr2MnAs2", "space_group": "Ibam", "property": "refractive index and optical absorption", "method": {"name": "r²SCAN+rVV10 by independent particles, moved to HSE06's gap, without excitons, local fields, phonons or spin–orbit coupling", "program": "dft", "known_error": "We have no test on magnets, and in our tests on 54 other crystals with direct gaps over 1.2 eV, it missed the refractive index measured below the gap by 3% on average."}, "notes": ["In a magnet one shift for all transitions is crude, and those within an ion's own shell, which colour many such crystals, are missing.", "The onsets share the error of HSE06's gap. We have no test on such magnets, and in our tests on 44 magnetic insulators of 3d metals HSE06 missed the measured gap by 0.7 eV on average.", "The remaining notes are on the crystal's structure and ground state.", "Without a U, the gap in r²SCAN+rVV10 of a compound with moments on an open d shell can be several times too narrow.", "r²SCAN+rVV10 can choose the wrong magnetic order, or give one to a crystal that really has none."], "caution": "Some of these results are doubtful; see the notes after them.", "values": {"refractive_index_at_long_wavelengths": 2.9, "electronic_permittivity": 8.42, "refractive_index_at_589_nm": 3.83, "refractive_index_at_589_nm_by_polarisation": {"along a": 3.72, "along b": 3.71, "along c": 4.06}, "birefringence_at_long_wavelengths": 0.157, "birefringence_at_589_nm": 0.341, "abbe_number": null, "onset_of_direct_absorption_at_1_per_μm_eV": 1.88, "onset_above_band_gap_eV": 0.11, "onset_of_direct_absorption_at_10_per_μm_eV": 2.19, "direct_absorption_at_589_nm_per_μm": 4.6, "efficiency_of_an_ideal_solar_cell_0.5_μm_thick_by_direct_absorption_percent": 23.8}, "structure": {"cell": {"a": 6.72, "b": 12.798, "c": 6.26}, "sites": [["Sr", "8j", 0.1847, 0.3575, 0], ["Mn", "4a", 0, 0, 0.25], ["As", "8j", 0.2134, 0.1117, 0]], "relaxed_in": "r²SCAN+rVV10", "starting_structure": "a calculated one, made by putting other elements into a structure from the Materials Project or the Crystallography Open Database and relaxing it with the learned potential PET-OMat"}, "ground_state": {"method": "r²SCAN+rVV10", "program": "dft", "energy_above_hull_meV_per_atom": 0, "magnetic_order": "antiferromagnetic"}, "notes_on_the_results": {"notes": ["Every transition is moved up by 0.33 eV, which makes the least direct gap 1.81 eV, as in HSE06. The band gap in HSE06 is 1.77 eV, and without phonons nothing is absorbed between the two.", "The transition across r²SCAN+rVV10's least direct gap is allowed: its Kane energy 2|p|²/m is 1.24 eV, as a mean over polarisations (0.00 along a, 0.00 along b and 3.7 along c). That is summed over the 2 transitions within about 0.03 eV of the lowest.", "Some polarisation reaches 1 per μm at 1.83 eV, and at 2.01 eV all of them do, a spread of 0.18 eV. By axis, it is first reached at 1.94 eV along a, 2.00 eV along b and 1.83 eV along c.", "Up to 9 eV, the mean ε₂, smoothed, has peaks of 9.4 at 2.7 eV and 10 at 3.6 eV.", "Light of 589 nm lies above the direct gap, so the index there is the real part of a complex one, which we haven't tested and which can change fast with the wavelength. The mean index rises by 0.2299 from 656 to 486 nm, for an Abbe number of 12.4, which doesn't count, since the crystal absorbs at or near those wavelengths.", "Sunlight (AM1.5G) offers 20.6 mA/cm² above the band gap of 1.77 eV, of which a film 500 nm thick on a mirror, with no reflection at its front, absorbs 17.6. With only the radiative loss of a perfect absorber with that gap, a film's efficiency would be 23.8%.", "The order of its spins splits polarisations that the given structure makes alike, so the spread of the onsets is unsure, and the birefringence may owe something to that order."]}, "run_times": {"this_property": ["HSE06 single point with band energies (20 atoms, 25 k-points, bands at 7 k-points, spin-polarised): 62 s on 32 vCPUs (AMD EPYC).", "HSE06 single point (20 atoms, 25 k-points, spin-polarised): 3.9 min on 32 vCPUs (AMD EPYC).", "r²SCAN+rVV10 single point with independent-particle optics, 2 runs (20 atoms, 100 k-points, spin-polarised): 62 s (1 k-point for the optics, 91 empty bands) and 36 min (157 empty bands) on 16 vCPUs (AMD EPYC).", "Together these used 13 vCPU-hours."]}}